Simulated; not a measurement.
{"material": "A free film of α (corundum, R-3c) Al2O3 with (01-12) faces, 8 layers of cations thick, at its crystal's own lattice, with 1 × (O replaced by 2 Cl) on each face of the cell", "series": ["A free film of α (corundum, R-3c) Al2O3 with (01-12) faces, 8 layers of cations thick, at its crystal's own lattice, with both faces ended alike. What changes is the ending."], "method": "Plane-wave PAW DFT in VASP 6.6.1, with static nuclei and a 600 eV cutoff, on a neutral periodic film of Al16O22Cl4 with 14 Å of vacuum and a dipole correction. It was cut from the crystal's r²SCAN+rVV10 structure (indexed on a cell of 4.750, 4.750 and 12.963 Å at 90.0°, 90.0° and 120.0°), with a face of 4.750 × 5.118 Å at 90.0°. Energies are on a 3×3 k-mesh. Levels are on a 4×4 one with Γ, which can miss a band's edge, and so are HSE06's energies, as differences from r²SCAN+rVV10's. One-shot HSE06 is HSE06's energy and levels on r²SCAN+rVV10's orbitals, without self-consistency. There is no vibrational energy, substrate or electrode. The learned potential PET-MAD, with an electrostatic term of ours, relaxed 572 arrangements of a face on 2 cuts of the crystal, with the inside held, and then 33 whole films. With its steps, r²SCAN+rVV10 relaxed 2 structures, and this is the lowest that keeps the phase. The others ended +1.56 eV from it. No larger cell was searched, and no other phase unless the film fell into it. Every atom was free, with no symmetry. The other functionals' values are single points on that structure and on its crystal's. By our own marks, a film keeps its phase if at most a twentieth of its middle layers' bonds break, as few are new, and as vectors they lie within 0.35 Å of the crystal's on average. A bond that moves by over 1.2 Å counts as broken.", "known_errors": ["We have no measured energy for this sort of ending.", "The crystals' ionisation energies in HSE06, one-shot or self-consistent, against 9 from photoemission on oxides and GaN: 7% off on average (our mark is 10%), and 3 are too large in size; the changes between them are 71% off (mark 50%), and 24 of 27 go the right way. This missed our marks.", "A search with twice the effort, from another seed, found a lower form, by over 0.02 J/m², in 3 of 34 films with an ending or moved ions that keep their phase. The largest gain was 0.09 J/m², or 8% of their mean surface energy.", "The records give the forms so found, but a film with no such start may have missed as much.", "In PBEsol, Quantum ESPRESSO's energies for each area differ from VASP's by 1.1% on average, in 82 of our bare films.", "On average over the 27 of our bare Al2O3 films that had both, one-shot HSE06 differs from self-consistent HSE06 by 0.2% in the energy for each area, +0.06 eV (+0.8%) in the ionisation energy and -0.01 eV (-0.2%) in the gap."], "thickness_at_the_crystal's_density_nm": 1.39, "r²SCAN+rVV10_phase": "Of the 72 bonds that its middle has as cut, it has broken 0, and it has made 0 new. As vectors they lie 0.05 Å from the crystal's. The coordination there is 5.8. So it keeps its phase.", "energies": {"about": "The film's energy over that of its crystal and the gases, for the area of its two faces, so it's their mean. The cell takes up 4 HCl and gives off 2 H2O, as free molecules at 0 K.", "surface_energy_J_per_m2": {"r²SCAN+rVV10": 1.02, "r²SCAN": 0.909, "PBEsol": 0.908, "LDA": 0.988, "one-shot HSE06": 0.781, "spread_as_percent_of_the_main_value": 23}, "the_compound's_usual_phase": "α (corundum, R-3c)", "the_film's_energy_over_that_phase's_crystal_and_the_gases_meV_per_cation": {"r²SCAN+rVV10": 193.4, "r²SCAN": 172.4, "PBEsol": 172.1, "LDA": 187.4, "one-shot HSE06": 148.2}, "coverage": "4.11 × (O replaced by 2 Cl) per nm²", "energy_of_the_change_from_the_bare_film_eV": {"for": "each (O replaced by 2 Cl)", "r²SCAN+rVV10": -1.772, "r²SCAN": -1.584, "PBEsol": -1.406, "LDA": -1.586, "one-shot HSE06": -1.548, "methods_agree_on_the_sign": "yes"}}, "r²SCAN+rVV10_stress": {"about": "The film's stress beyond its crystal's, as the mean of its two faces. It's positive where a face would shrink, and x is along the cell's first axis.", "surface_stress_N_per_m": {"xx": -2.89, "yy": -3.26, "xy": 0.0}}, "levels_eV": {"the_top's_vacuum_over_the_bottom's": {"r²SCAN+rVV10": 0.0, "r²SCAN": 0.0, "PBEsol": 0.0, "LDA": 0.0}, "about_the_edges": "Against the vacuum beside each face. The film's own edges are its last filled and first empty levels, wherever in the film they lie. The crystal's edges are those of the bulk, placed by the mean potential at the middle layers' cations, so they leave out surface states and confinement.", "the_film's_own_edges": {"r²SCAN+rVV10": {"top": {"ionisation_energy": 8.12, "electron_affinity": 2.88}, "bottom": {"ionisation_energy": 8.12, "electron_affinity": 2.88}, "gap": 5.24}, "one-shot HSE06": {"top": {"ionisation_energy": 8.77, "electron_affinity": 2.73}, "bottom": {"ionisation_energy": 8.77, "electron_affinity": 2.73}, "gap": 6.04}}, "the_crystal's_edges": {"r²SCAN+rVV10": {"top": {"ionisation_energy": 9.88, "electron_affinity": 2.69}, "bottom": {"ionisation_energy": 9.88, "electron_affinity": 2.69}, "gap": 7.19}, "one-shot HSE06": {"top": {"ionisation_energy": 10.69, "electron_affinity": 2.55}, "bottom": {"ionisation_energy": 10.69, "electron_affinity": 2.55}, "gap": 8.14}}, "change_in_the_crystal's_ionisation_energy_from_the_bare_film_as_the_faces'_mean": {"r²SCAN+rVV10": 2.59, "one-shot HSE06": 2.59, "methods_agree_on_the_sign": "yes"}}, "r²SCAN+rVV10_structure": {"about": "Coordinations are Hoppe's effective ones, with their weighted bond lengths. An anion's charge is Bader's, with its hydrogens'. A face's anions are those down to 1.2 Å under its outer layer of cations.", "space_group_within_0.05_A": "P2/c", "its_cut_leaves_two_like_faces": true, "the_crystal": {"coordination": 5.8, "bond_A": 1.899, "bader_charge_e": 2.52, "anions": ["6 O on 4 cations at 1.91 Å, -1.68 e"]}, "layers_of_cations_from_the_top": {"coordination": [3.7, 5.6, 5.8, 5.8, 5.8, 5.8, 5.6, 3.7], "bond_A": [1.887, 1.88, 1.896, 1.901, 1.901, 1.896, 1.88, 1.887], "bader_charge_e": [2.46, 2.52, 2.52, 2.52, 2.52, 2.52, 2.52, 2.46]}, "spacings_between_them_A": [2.031, 1.392, 2.059, 1.422, 2.059, 1.392, 2.031], "their_changes_from_the_crystal's_percent": [-1.3, -1.6, 0.0, 0.5, 0.0, -1.6, -1.3], "each_face's_anions_and_any_foreign_ones_inside": {"top": ["2 Cl on 1 cation at 2.08 Å, -0.79 e", "2 O on 3 cations at 1.77 Å, -1.67 e"], "bottom": ["2 Cl on 1 cation at 2.08 Å, -0.79 e", "2 O on 3 cations at 1.77 Å, -1.67 e"]}, "cell_A": [[4.75, 0.0, 0.0], [0.0, 5.118, 0.0], [0.0, 0.0, 30.0]], "fractional_positions": {"Cl": "0.4436 0.7781 0.7661; 0.0560 0.2782 0.7660; 0.0569 0.8205 0.2341; 0.4445 0.3207 0.2339", "Al": "0.5583 0.6019 0.7065; 0.9402 0.1019 0.7065; 0.4879 0.2601 0.6388; 0.0106 0.7600 0.6388; 0.9932 0.1988 0.5924; 0.5053 0.6989 0.5924; 0.4989 0.3317 0.5237; 0.9997 0.8316 0.5237; 0.9997 0.2669 0.4763; 0.4989 0.7669 0.4763; 0.5053 0.3998 0.4077; 0.9932 0.8998 0.4077; 0.0105 0.3386 0.3613; 0.4879 0.8386 0.3613; 0.9400 0.9967 0.2936; 0.5582 0.4967 0.2936", "O": "0.6289 0.2716 0.6940; 0.8696 0.7715 0.6940; 0.3536 0.6143 0.6528; 0.1449 0.1143 0.6528; 0.8073 0.4837 0.6149; 0.6912 0.9837 0.6149; 0.3426 0.3499 0.5807; 0.1559 0.8498 0.5807; 0.6526 0.6809 0.5354; 0.8459 0.1809 0.5354; 0.3055 0.0493 0.5000; 0.1931 0.5493 0.5000; 0.8459 0.9177 0.4647; 0.6526 0.4177 0.4647; 0.1559 0.2488 0.4194; 0.3426 0.7487 0.4194; 0.6911 0.1150 0.3852; 0.8073 0.6150 0.3852; 0.1449 0.9843 0.3473; 0.3535 0.4843 0.3472; 0.8695 0.3271 0.3061; 0.6289 0.8271 0.3061"}}, "notes_on_the_results": {"doubts": ["It lies on another cut of the crystal than the one that breaks the fewest bonds, on which it ended higher or left its phase. Like films may lie on either cut, and a difference between them can be mainly due to that.", "The bare film that its change counts from lies on another cut of the crystal, so that change includes rearranging the film from one cut to the other."]}, "run_times": ["a crystal's r²SCAN+rVV10 relaxation in VASP, with steps from PET-MAD (10 atoms): 409 s on 8 vCPUs (AMD EPYC).", "a search of the faces with the learned potential PET-MAD, 7 runs (40 to 42 atoms): 87 to 265 s each on 16 vCPUs (AMD EPYC, Intel Xeon).", "a film's r²SCAN+rVV10 relaxation in VASP, with steps from PET-MAD, 3 runs (40 to 42 atoms): 195 to 501 s each on 16 vCPUs (AMD EPYC, Intel Xeon).", "relaxations with the learned potential PET-MAD, 4 runs (40 to 42 atoms): 17 to 37 s each on 8 vCPUs (AMD EPYC, Intel Xeon).", "a film's single points in VASP, in r²SCAN+rVV10, r²SCAN, PBEsol and the LDA, with Bader's charges by critic2, 2 runs (40 to 42 atoms): 280 to 396 s each on 16 vCPUs (AMD EPYC).", "a film's one-shot HSE06 single point in VASP, after one in r²SCAN+rVV10, 2 runs (40 to 42 atoms): 576 to 819 s each on 16 vCPUs (AMD EPYC, Intel Xeon).", "a crystal's single points in VASP, in r²SCAN+rVV10, r²SCAN, PBEsol and the LDA, with Bader's charges by critic2, 2 runs (10 atoms): 185 to 245 s each on 8 vCPUs (AMD EPYC, Intel Xeon).", "a crystal's one-shot HSE06 single point in VASP, after one in r²SCAN+rVV10 (10 atoms): 186 s on 16 vCPUs (AMD EPYC).", "a crystal's one-shot HSE06 single point in VASP, after one in r²SCAN+rVV10 (10 atoms): 212 s on 8 vCPUs (AMD EPYC).", "a molecule's r²SCAN+rVV10 relaxation in VASP, and its single points in the other functionals, 2 runs (2 to 3 atoms): 239 to 457 s each on 16 vCPUs (AMD EPYC)."]}